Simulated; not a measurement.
{"formula": "La6Ir3Ag", "space_group": "P2_1/m", "property": "Mössbauer parameters", "of": {"nucleus": "193Ir"}, "method": {"name": "r²SCAN", "program": "dft", "known_error": "These runs use's own PAW data, which differ from the ground state's."}, "notes": ["Spin–orbit coupling is left out, which can move the gradients at and beside Ir. In our tests it moved some heavy elements' by next to nothing, and Bi's in Bi₂Se₃ by over half.", "Where the asymmetry is near 1, the signs and Vzz's axis say little."], "values": {"sites": {"Ir1": {"isomer_shift_mm_per_s": 3.75, "quadrupole_splitting_mm_per_s": -1.88, "Vzz_1e21_V_per_m2": -10.9, "asymmetry": 0.87, "Vzz_axis": "at 77° to its shortest bond (to La)"}, "Ir2": {"isomer_shift_mm_per_s": 3.49, "quadrupole_splitting_mm_per_s": -2.26, "Vzz_1e21_V_per_m2": -14.4, "asymmetry": 0.34, "Vzz_axis": "at 54° to its shortest bond (to La)"}, "Ir3": {"isomer_shift_mm_per_s": 3.34, "quadrupole_splitting_mm_per_s": -3.37, "Vzz_1e21_V_per_m2": -21.0, "asymmetry": 0.49, "Vzz_axis": "at 81° to its shortest bond (to La)"}}, "mean_isomer_shift_mm_per_s": 3.53}, "structure": {"cell": {"a": 12.237, "b": 4.281, "c": 12.289, "beta": 109.62}, "sites": [["La", "2e", 0.0454, 0.25, 0.372], ["La", "2e", 0.2386, 0.25, 0.7895], ["La", "2e", 0.411, 0.25, 0.5703], ["La", "2e", 0.447, 0.25, 0.1054], ["La", "2e", 0.7359, 0.25, 0.7329], ["La", "2e", 0.9042, 0.25, 0.0485], ["Ir", "2e", 0.4217, 0.25, 0.3394], ["Ir", "2e", 0.669, 0.25, 0.0481], ["Ir", "2e", 0.997, 0.25, 0.7973], ["Ag", "2e", 0.7994, 0.25, 0.4359]], "relaxed_in": "r²SCAN", "starting_structure": "a calculated one from the Alexandria database"}, "ground_state": {"method": "r²SCAN", "program": "dft", "energy_above_hull_meV_per_atom": 8, "magnetic_order": "none"}, "notes_on_the_results": {"notes": ["The parameters are for atoms at rest. Velocities are for the γ ray of 73 keV. The splitting has the sign of eQVzz, for the ground level's tabulated quadrupole moment Q of +751 mb (Stone, IAEA, INDC(NDS)-0833, 2021). A site's number counts its element's sites in the structure's order.", "By Löwdin's projections in the DFT code, Ir1's d orbitals hold 8.12 electrons, and dxy + dx²−y² − (dxz + dyz)/2 − dz² is 0.00, with z along the axis of Vzz; Ir2's d orbitals hold 8.14 electrons, and dxy + dx²−y² − (dxz + dyz)/2 − dz² is −0.03, with z along the axis of Vzz; Ir3's d orbitals hold 8.09 electrons, and dxy + dx²−y² − (dxz + dyz)/2 − dz² is −0.02, with z along the axis of Vzz. These counts move charge from anions to cations, so they compare only between sites with like neighbours, and to about 0.03 electron. A positive imbalance makes Vzz more positive, but uneven p orbitals, which aren't counted, often outweigh it.", "The isomer shift is against Ir metal, from the density at the nucleus by a straight line that is fitted to the measured shifts of 7 sites. So few sites make the known error itself unsure, and five of them are complex ions, which we calculated in salts of our own choice."]}, "run_times": {"this_property": ["r²SCAN single point with electric field gradients (20 atoms, 360 k-points): 85 s on 16 vCPUs (Intel Xeon).", "r²SCAN single point with electric field gradients on a coarser k-mesh as a check (20 atoms, 144 k-points): 3.2 min on 4 vCPUs (Intel Xeon).", "r²SCAN single point (20 atoms, 144 k-points): 53 s on 16 vCPUs (AMD EPYC).", "Together these used 50 vCPU-minutes."]}}